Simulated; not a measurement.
{"formula": "Ca4PtAu2", "space_group": "R-3m", "property": "orbital make-up of the electronic states", "method": {"name": "r²SCAN, with Löwdin's projections of the states", "program": "our DFT code", "known_error": "In our tests on 61 crystals, our DFT code and VASP agreed within 0.05 eV on a centre and 1 point on a share nine times in ten, but another choice of orbitals often changes a share by 10 to 60% of itself, and typically moves a centre by 0.1 eV, or by 0.3 for an early metal's d and 0.7 for a metal's p."}, "notes": ["Our DFT code projects the states on free atoms' orbitals, made orthogonal by Löwdin's method, and our own script averages over energy, so counts and shares are approximate.", "A shell's centre is the mean energy of the middle 80% of its filled states, over all its element's atoms, and its marks are the means around their 10% and 90% points. Its count includes its share of the bonds, so a formally empty shell has one too.", "Energies are from the Fermi level, and states are counted down to −12 eV. A shell may have gaps between its marks, so its centre is a mean and needn't be a level. Weight in a distant band can pull a mark far out, and the centre too.", "Densities of states are of both spins, and are converged to about 5%, except beside narrow peaks and in dips. Those at the Fermi level are averaged over about 0.1 eV, so beside a steep edge they take in its tail.", "The rest of the states lies in shells that aren't named, such as most elements' outer s, or in no orbital, as between the atoms. Most metals' empty p shells aren't projected on, so their neighbours' counts and shares take in part of that weight.", "The empty d shell of Ca is projected on for the shares, and not for the counts.", "The d shell of Ca is wide enough to take in part of the neighbours' states, so its weight at the Fermi level can be too high.", "These states are calculated without spin–orbit coupling, which would split Au 5d and Pt 5d."], "values": {"filled_shells": {"Pt 5d": {"electrons_per_atom": 9.5, "centre_eV": -2.86, "lower_mark_eV": -3.6, "upper_mark_eV": -2.5}, "Au 5d": {"electrons_per_atom": 9.9, "centre_eV": -4.97, "lower_mark_eV": -5.2, "upper_mark_eV": -4.7}}, "states_at_the_fermi_level_per_eV_per_atom": 0.57, "mean_states_per_eV_per_atom_in_ranges_from_the_fermi_level": {"−1.5 to 0 eV": 0.35, "−0.3 to 0 eV": 0.4, "0 to 0.3 eV": 0.69, "0 to 1.5 eV": 0.68}, "shares_at_the_fermi_level_percent": {"Ca 3d": 58, "Pt 5d": 2, "Au 5d": 1, "the rest": 39}, "states_at_the_fermi_level_per_eV_per_atom_of_its_element": {"Ca 3d": 0.58, "Pt 5d": 0.067, "Au 5d": 0.029}}, "structure": {"cell": {"a": 5.004, "c": 24.967}, "sites": [["Ca", "6c", 0, 0, 0.1224], ["Ca", "6c", 0, 0, 0.3717], ["Pt", "3a", 0, 0, 0], ["Au", "6c", 0, 0, 0.2476]], "relaxed_in": "r²SCAN", "starting_structure": "a calculated one from the Alexandria database"}, "ground_state": {"method": "r²SCAN", "program": "our DFT code", "energy_above_hull_meV_per_atom": 65, "magnetic_order": "none"}, "notes_on_the_results": {"notes": ["Within 1.5 eV of the Fermi level the density of states, per eV and atom and averaged over about 0.1 eV, is highest (1.02) at +1.45 eV. Within 1.5 eV of the Fermi level it is lowest (0.19) at the lower end of that range."]}, "run_times": {"this_property": ["Our DFT code, r²SCAN single point with density of states, 2 runs (7 atoms, 8×8×8 k-mesh, 15×15×15 k-mesh for the density of states): 25 to 30 s each on 16 vCPUs (Intel Xeon).", "Of these, the runs added for the analysis of the shells (methods run: r²SCAN) used 8.0 vCPU-minutes.", "Of these, the runs added for the analysis of the Fermi level (methods run: r²SCAN) used 6.7 vCPU-minutes.", "A calculation may also rest on runs that weren't added for it."]}}